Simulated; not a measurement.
{"conductor": "Mo (bcc)", "space_group": "Im-3m (229)", "shape": "a free-standing (111) film", "atoms_in_the_bare_cut's_repeat": "Mo20", "nominal_thickness_nm_at_r²SCAN's_lattice": 1.82, "series": ["The (111) films of Mo (bcc)", "Conductors' bare films of about 1.8 nm in thickness"], "about": "The ballistic conductance counts the channels that are open along the current, with the atoms at rest. It's the most that this perfect periodic structure could pass, with ideal contacts, and isn't a resistivity: a real line conducts far less once it's longer than a mean free path, and roughness can scatter its surface's states most.", "method": "Plane-wave PAW DFT in VASP, in r²SCAN, PBEsol, RPBE and PBEsol+SOC, at 450 eV, with the datasets Mo_pv, about 15 Å of vacuum and no dipole correction. The structure is r²SCAN's, and in PBEsol and RPBE it's scaled evenly to that method's own bulk volume, without being relaxed again. PBEsol+SOC adds spin–orbit coupling to PBEsol's converged potential, without further self-consistency. The self-consistent run, which gives the work function, has a Gaussian smearing of 0.06 eV, and k-points that span 60 Å or more. In its fixed potential we took the bands and their slopes at 52 k-points in r²SCAN. Our own script then continued each level linearly across its cell of that mesh, found the chemical potential at 300 K, and averaged the number of open channels over the electrons' energies. The bulk's values are calculated likewise, along the same direction. The nominal thickness is that of a layer that holds the conductor's atoms at the bulk's mean volume for an atom. The excess energy is at 0 K, over as much of the bulk crystal as its atoms make. 1 fΩ m² is 10⁻¹⁵ Ω m², and one quantum is 77.5 µS.", "structure_found_by": "It's a flat cut through the crystal. It keeps r²SCAN's bulk lattice along its plane, in the shortest repeat. PBEsol relaxed all its atoms, both as cut and from a shaken start with no symmetry. The shaken one ended no lower, to within 7 meV, so r²SCAN then relaxed the other. Longer repeats and other packings weren't searched, so it needn't be the lowest form, and a real film might reconstruct or break up. r²SCAN's relaxation has 0.1 eV of smearing, and k-points that span 40 Å or more. With those it also tried a start with parallel moments and one with mixed signs. No moment of 0.1 μB stayed that lowers the cell by 3 meV, so the final runs start with no spin.", "tests": "Our sums gave free electrons' exact conductance within 1% in one, two and three dimensions, but they can miscount at a node or a small gap, usually upwards, unless the mesh there is very fine. Several metals' bulk conductances are within about 1% of those that a second code, our DFT code, gave by another method, and CoSi's and CuAl2's within 3%. A finer mesh moved most tested bulks' by at most about 1%. In seven films, of Cu, Ru, Mo, NiAl, MoP, CoSi and NbAs, a cutoff of 600 eV, 5 Å more vacuum, denser k-points or a finer mesh for the bands moved r²SCAN's conductance by at most 1.1%, its excess energy by 0.4% and its work function by 0.03 eV (0.7%). ", "lab_check": "The conductance hasn't been checked against measurements. The work functions missed our check, on 24 clean faces of ten elements, in films of 1.5 nm or more, against Derry, Kern and Worth's recommended values (as arXiv:1902.07811 quotes them). On average r²SCAN's were 0.28 eV (5.9%) off, PBEsol's 0.20 eV (4.2%) and RPBE's 0.41 eV (8.7%), mostly too low, where our mark was 5%. Their changes between faces were 38 to 43% off, against a mark of 35%, though about 89% had the right sign.", "results": {"r²SCAN": {"ballistic_conductance_along": {"[10-1]": {"in_quanta_of_2e2_over_h_per_nm_of_width": 9.17, "per_area_of_the_cross_section_per_fOhm_m2": 0.39, "the_bulk's_per_fOhm_m2": 1.15, "over_the_bulk's": 0.339, "quanta_with_the_chemical_potential_shifted_by_eV": {"-0.2": 12.3, "-0.1": 8.63, "+0.1": 10.4, "+0.2": 10.8}}, "[1-21]": {"in_quanta_of_2e2_over_h_per_nm_of_width": 9.17, "per_area_of_the_cross_section_per_fOhm_m2": 0.39, "the_bulk's_per_fOhm_m2": 1.19, "over_the_bulk's": 0.327, "quanta_with_the_chemical_potential_shifted_by_eV": {"-0.2": 12.1, "-0.1": 8.49, "+0.1": 10.4, "+0.2": 10.8}}}, "density_of_states_at_the_chemical_potential_per_eV_and_atom_of_the_conductor": 0.515, "the_bulk's_density_of_states": 0.543, "work_function_eV": 3.96, "excess_energy_eV_per_atom": 0.346, "excess_energy_per_nominal_surface_J_m2": 3.22}, "PBEsol": {"lengths_scaled_by": 0.992, "ballistic_conductance_along": {"[10-1]": {"in_quanta_of_2e2_over_h_per_nm_of_width": 9.74, "per_area_of_the_cross_section_per_fOhm_m2": 0.418, "the_bulk's_per_fOhm_m2": 1.23, "over_the_bulk's": 0.338, "quanta_with_the_chemical_potential_shifted_by_eV": {"-0.2": 12.3, "-0.1": 10.3, "+0.1": 10.1, "+0.2": 11.8}}, "[1-21]": {"in_quanta_of_2e2_over_h_per_nm_of_width": 9.66, "per_area_of_the_cross_section_per_fOhm_m2": 0.415, "the_bulk's_per_fOhm_m2": 1.28, "over_the_bulk's": 0.324, "quanta_with_the_chemical_potential_shifted_by_eV": {"-0.2": 12.2, "-0.1": 10.2, "+0.1": 10.1, "+0.2": 11.8}}}, "density_of_states_at_the_chemical_potential_per_eV_and_atom_of_the_conductor": 0.547, "the_bulk's_density_of_states": 0.584, "work_function_eV": 4.03, "excess_energy_eV_per_atom": 0.354, "excess_energy_per_nominal_surface_J_m2": 3.35}, "RPBE": {"lengths_scaled_by": 1.0062, "ballistic_conductance_along": {"[10-1]": {"in_quanta_of_2e2_over_h_per_nm_of_width": 9.51, "per_area_of_the_cross_section_per_fOhm_m2": 0.402, "the_bulk's_per_fOhm_m2": 1.17, "over_the_bulk's": 0.344, "quanta_with_the_chemical_potential_shifted_by_eV": {"-0.2": 12.8, "-0.1": 10.1, "+0.1": 9.89, "+0.2": 11.8}}, "[1-21]": {"in_quanta_of_2e2_over_h_per_nm_of_width": 9.35, "per_area_of_the_cross_section_per_fOhm_m2": 0.395, "the_bulk's_per_fOhm_m2": 1.21, "over_the_bulk's": 0.327, "quanta_with_the_chemical_potential_shifted_by_eV": {"-0.2": 12.6, "-0.1": 9.85, "+0.1": 10.0, "+0.2": 11.8}}}, "density_of_states_at_the_chemical_potential_per_eV_and_atom_of_the_conductor": 0.567, "the_bulk's_density_of_states": 0.602, "work_function_eV": 3.79, "excess_energy_eV_per_atom": 0.305, "excess_energy_per_nominal_surface_J_m2": 2.8}, "PBEsol+SOC": {"lengths_scaled_by": 0.992, "ballistic_conductance_along": {"[10-1]": {"in_quanta_of_2e2_over_h_per_nm_of_width": 9.27, "per_area_of_the_cross_section_per_fOhm_m2": 0.398, "the_bulk's_per_fOhm_m2": 1.22, "over_the_bulk's": 0.325, "quanta_with_the_chemical_potential_shifted_by_eV": {"-0.2": 11.8, "-0.1": 10.0, "+0.1": 9.45, "+0.2": 10.6}}, "[1-21]": {"in_quanta_of_2e2_over_h_per_nm_of_width": 9.17, "per_area_of_the_cross_section_per_fOhm_m2": 0.393, "the_bulk's_per_fOhm_m2": 1.27, "over_the_bulk's": 0.311, "quanta_with_the_chemical_potential_shifted_by_eV": {"-0.2": 11.8, "-0.1": 9.91, "+0.1": 9.4, "+0.2": 10.6}}}, "density_of_states_at_the_chemical_potential_per_eV_and_atom_of_the_conductor": 0.552, "the_bulk's_density_of_states": 0.583}}, "agreement_on_the_conductance_per_area": {"[10-1]": {"range_across_methods_as_percent_of_their_mean": 7, "it_is": "below the bulk's in every method"}, "[1-21]": {"range_across_methods_as_percent_of_their_mean": 6, "it_is": "below the bulk's in every method"}}, "inside_the_film": {"about": "In r²SCAN. The shares of the conductance along [10-1] weigh each state by its projections on the atoms' spheres, which favour d orbitals.", "layers": 20, "spacings_of_the_top_layers_in_the_bulk_and_here_A": [[0.911, 0.728], [0.91, 0.702], [0.911, 1.025]], "percent_of_the_conductance_by_layer_from_the_top": [["Mo", 6.7], ["Mo", 4.5], ["Mo", 6.6], ["Mo", 4.4], ["Mo", 4.2], ["Mo", 4.6], ["Mo", 4.8], ["Mo", 4.7], ["Mo", 4.9], ["Mo", 4.7], ["Mo", 4.7], ["Mo", 4.9], ["Mo", 4.7], ["Mo", 4.8], ["Mo", 4.6], ["Mo", 4.2], ["Mo", 4.4], ["Mo", 6.6], ["Mo", 4.5], ["Mo", 6.7]]}, "structure_in_r²SCAN": {"repeat_A": [[4.4605, 0.0, 0.0], [2.2303, 3.8629, 0.0]], "currents'_directions": {"[10-1]": [1.0, 0.0, 0.0], "[1-21]": [0.0, -1.0, 0.0]}, "atoms_A": [["Mo", 2.23, 1.288, 7.763], ["Mo", 0.0, 0.0, 8.49], ["Mo", 4.461, 2.575, 9.192], ["Mo", 2.23, 1.288, 10.217], ["Mo", 0.0, 0.0, 11.103], ["Mo", 4.461, 2.575, 12.055], ["Mo", 2.23, 1.288, 12.961], ["Mo", 0.0, 0.0, 13.888], ["Mo", 4.461, 2.575, 14.791], ["Mo", 2.23, 1.288, 15.705], ["Mo", 0.0, 0.0, 16.595], ["Mo", 4.461, 2.575, 17.509], ["Mo", 2.23, 1.288, 18.412], ["Mo", 0.0, 0.0, 19.339], ["Mo", 4.461, 2.575, 20.245], ["Mo", 2.23, 1.288, 21.197], ["Mo", 0.0, 0.0, 22.083], ["Mo", 4.461, 2.575, 23.108], ["Mo", 2.23, 1.288, 23.81], ["Mo", 0.0, 0.0, 24.537]]}, "run_times": ["r²SCAN relaxation of a bulk crystal, in VASP, 2 runs (1 atoms): 13 to 24 s each on 16 vCPUs (AMD EPYC).", "r²SCAN bands of a bulk crystal, in VASP (1 atoms): 185 s on 16 vCPUs (AMD EPYC).", "PBEsol relaxation of a bulk crystal, in VASP, 2 runs (1 atoms): 6 to 12 s each on 16 vCPUs (AMD EPYC).", "PBEsol bands of a bulk crystal, in VASP (1 atoms): 104 s on 16 vCPUs (AMD EPYC).", "RPBE relaxation of a bulk crystal, in VASP, 2 runs (1 atoms): 9 to 10 s each on 16 vCPUs (AMD EPYC).", "RPBE bands of a bulk crystal, in VASP (1 atoms): 79 s on 16 vCPUs (AMD EPYC).", "PBEsol bands with spin–orbit coupling of a bulk crystal, in VASP (1 atoms): 336 s on 16 vCPUs (AMD EPYC).", "PBEsol relaxation of a film, in VASP, 2 runs (20 atoms): 1,194 to 3,911 s each on 16 vCPUs (AMD EPYC, Intel Xeon).", "r²SCAN relaxation of a film, in VASP (20 atoms): 2,802 s on 16 vCPUs (AMD EPYC).", "r²SCAN single point of a film, in VASP, 2 runs (20 atoms): 1,859 to 1,932 s each on 16 vCPUs (AMD EPYC).", "r²SCAN bands of a film, in VASP (20 atoms): 2,418 s on 16 vCPUs (AMD EPYC).", "r²SCAN single point of a bulk crystal, in VASP (1 atoms): 40 s on 16 vCPUs (AMD EPYC).", "PBEsol bands of a film, in VASP (20 atoms): 1,527 s on 16 vCPUs (AMD EPYC).", "PBEsol single point of a bulk crystal, in VASP (1 atoms): 35 s on 16 vCPUs (AMD EPYC).", "RPBE bands of a film, in VASP (20 atoms): 1,327 s on 16 vCPUs (AMD EPYC).", "RPBE single point of a bulk crystal, in VASP (1 atoms): 20 s on 16 vCPUs (AMD EPYC).", "PBEsol bands with spin–orbit coupling of a film, in VASP (20 atoms): 5,154 s on 16 vCPUs (AMD EPYC)."]}